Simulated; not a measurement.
{"formula": "NiTe2", "space_group": "P-3m1", "property": "relaxed structure and ground state", "method": {"name": "rev-vdW-DF2", "program": "VASP 6.6.1", "in_general": "The crystal is relaxed with density functional theory in VASP, a plane-wave PAW code, using rev-vdW-DF2, a nonlocal van der Waals functional, with spin. DFT starts from a learned potential's guess (PET-MAD or PET-OMat) where that lies near the starting structure, and from the starting structure too where the guess goes far. A few collinear magnetic orders are tried wherever a moment survives, and the relaxation keeps the starting symmetry unless such an order lowers it. All this is at 0 K, for perfectly ordered crystals, without zero-point energy, spin–orbit coupling or a Hubbard U. VASP gives the energies, forces and stresses, and our own optimiser moves the atoms and the cell, with the stress corrected for the finite cutoff."}, "values": {"volume_Å3_per_atom": 22.66, "density_g_per_cm3": 7.67, "formation_energy_eV_per_atom": -0.236, "band_gap_eV": 0.0, "magnetic_order": "none"}, "structure": {"cell": {"a": 3.87, "c": 5.241}, "sites": [["Ni", "1a", 0, 0, 0], ["Te", "2d", "1/3", "2/3", 0.251]], "relaxed_in": "rev-vdW-DF2", "starting_structure": "a measured one from the Crystallography Open Database", "before_relaxation": {"space_group": "P-3m1", "cell": {"a": 3.869, "c": 5.308}, "sites": [["Ni", "1a", 0, 0, 0], ["Te", "2d", "1/3", "2/3", 0.25]]}}, "measured": ["Measured at an unlisted temperature: a = 3.869 Å and c = 5.308 Å (Tengner, Zeitschrift für anorganische und allgemeine Chemie 239, 126, 1938; COD 1539163). Cells that old were often given in kX units, and so may be 0.2% too short. The relaxed volume is 1.2% smaller. In the measured cell, the relaxed fractional coordinates put every atom within 0.01 Å of its measured place."], "notes_on_the_results": {"notes": ["Relaxed NiTe₂: space group P-3m1, 3 atoms in the primitive cell, 22.66 Å³ per atom, 7.67 g/cm³", "Neighbours: Ni has 6 Te at 2.59 Å [NiTe₆ octahedron, angles 83 to 97°]. Te has 3 Ni at 2.59 Å. The shortest Ni–Ni distance is 3.87 Å.", "The strongest bonds, judged by their lengths, form layers, and the shortest contact between those is Te–Te at 3.44 Å.", "Formation energy: −0.236 eV per atom, from ferromagnetic fcc Ni (space group Fm-3m) and trigonal Te (space group P3_121).", "Magnetism: no moments. No lower state came from starting with parallel or opposed spins.", "Band gap (rev-vdW-DF2): none, so it is a metal. The density of states at the Fermi level, averaged over about 0.1 eV, is 0.58 per eV per atom."]}, "run_times": {"this_calculation": ["VASP, rev-vdW-DF2 single point, 8 runs (light settings): from 18 s (3 atoms, 100 k-points, spin-polarised) to 2.0 min (6 atoms, 192 k-points, spin-polarised) on 16 vCPUs, summing to 7.1 min.", "The learned potential PET-OMat, finite-difference Hessian to precondition DFT's relaxation, 2 runs (3 atoms): 7 to 9 s each on 4 vCPUs (Intel Xeon).", "VASP, rev-vdW-DF2 relaxation, 2 runs (3 atoms): 83 s (384 k-points, 5 steps) and 3.3 min (1,920 k-points, 3 steps) on 16 vCPUs.", "VASP, rev-vdW-DF2 single point with band energies (3 atoms, 800 k-points, bands at 195 k-points): 48 s on 16 vCPUs (AMD EPYC).", "Together these used 3.4 vCPU-hours."]}}